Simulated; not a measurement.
{"formula": "BeGeP2", "space_group": "I-42d", "property": "large polarons", "method": {"name": "r²SCAN, by Fröhlich's model and Feynman's solution of it, from the band masses, the Born charges and the vibrations at Γ", "program": "dft", "known_error": "In our tests on six simple semiconductors and halides, the electrons' coupling lay within 20% of the value that follows from measurements in five (listed by Devreese, arXiv:cond-mat/0004497) and was half of it in CuCl (whose measured phonon we took from memory), and holes, edges of d or f bands and compounds of Pb, Bi or Po weren't tested."}, "notes": ["Masses are in electron masses, at the polar phonons' energy from each band edge, and α is the Fröhlich coupling. The model leaves out short-range forces, which can trap a carrier whatever its α.", "Here k is in the reciprocal vectors of the cell that is given.", "The remaining notes are on the crystal's structure and ground state.", "The gap in r²SCAN is typically 20 to 30% too narrow, by our tests."], "caution": "Some of these results are doubtful; see the notes after them.", "values": {"electron_frohlich_coupling": 0.127, "electron_polaron_binding_meV": 6.2, "electron_polaron_mass_m_e": 0.43, "hole_frohlich_coupling": 0.131, "hole_polaron_binding_meV": 6.4, "hole_polaron_mass_m_e": 0.41, "mean_longitudinal_polar_phonon_meV": 49}, "structure": {"cell": {"a": 5.185, "c": 10.398}, "sites": [["Be", "4a", 0, 0, 0], ["Ge", "4b", 0, 0, 0.5], ["P", "8d", 0.2245, 0.25, 0.125]], "relaxed_in": "r²SCAN", "starting_structure": "a calculated one from the Materials Project"}, "ground_state": {"method": "r²SCAN", "program": "dft", "energy_above_hull_meV_per_atom": 0, "magnetic_order": "none"}, "notes_on_the_results": {"notes": ["ε∞ is 9.57 and ε₀ is 10.7, and 1/ε∞ − 1/ε₀, as a mean over directions, is 0.0113. The longitudinal polar modes that screen most lie between 27 and 76 meV.", "Electrons, at a point near k = (0, 0, 0.9): the conductivity mass is 0.42, and α uses ⟨√m⟩² = 0.42. Summed over the polar modes, α is 0.13, and with a mean phonon of 49 meV the length √(ħ/2mω) is 13.6 Å. The polaron is bound by 6.2 meV, and its mass is 0.43. By direction and band, the masses run from about 0.31 to 1.6 or more, so one mass stands for them only roughly.", "Holes, at Γ: the conductivity mass is 0.40, and α uses ⟨√m⟩² = 0.46, over 3 bands. Summed over the polar modes, α is 0.13, and with a mean phonon of 49 meV the length √(ħ/2mω) is 12.9 Å. The polaron is bound by 6.4 meV, and its mass is 0.41. By direction and band, the masses run from about 0.13 to 2.9 or more, so one mass stands for them only roughly.", "Each band within 0.12 eV of an edge is calculated out to 0.4 Å⁻¹ from it, and interpolated smoothly between the calculated directions. The conductivity mass is from the carriers' mean squared speed in those bands, by Boltzmann's weights. Their kT is set to two fifths of the phonons' energy, so that a parabolic band's current would be carried at that energy.", "For the coupling and the range of masses, a band is taken as a parabola in each direction, which understates α and the polaron's mass where it flattens further out. Where it doesn't reach the phonons' energy, the parabola is fitted where it comes nearest to that, and is rough. In the coupling, a split-off band counts by its Boltzmann factor at 300 K, or is left out if it's over 0.04 eV away and flat in some direction. A polaron's mass is the conductivity mass times the factor that Feynman's whole solution gives for the ellipsoid that best fits its band.", "With so narrow a calculated gap, ε∞ and a light band's mass can be far off, and the polarons' values with them."]}, "run_times": {"this_property": ["r²SCAN DFPT Γ-point phonons, permittivity and Born charges with their ground state (8 atoms, 147 k-points, 256-point k-mesh for the field's response in a reduced basis): 1.8 min on 16 vCPUs (AMD EPYC).", "r²SCAN single point with band energies, 4 runs (8 atoms, 75 k-points): from 3 s (bands at 4 k-points) to 11 s (bands at 49 k-points) on 4 vCPUs (AMD EPYC), summing to 23 s.", "Together these used 31 vCPU-minutes."]}}